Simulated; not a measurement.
{"formula": "CaMgAl", "space_group": "Pmmn", "property": "orbital make-up of the electronic states", "method": {"name": "r²SCAN, with Löwdin's projections of the states", "program": "our DFT code", "known_error": "In our tests on 61 crystals, our DFT code and VASP agreed within 0.05 eV on a centre and 1 point on a share nine times in ten, but another choice of orbitals often changes a share by 10 to 60% of itself, and typically moves a centre by 0.1 eV, or by 0.3 for an early metal's d and 0.7 for a metal's p."}, "notes": ["Our DFT code projects the states on free atoms' orbitals, made orthogonal by Löwdin's method, and our own script averages over energy, so counts and shares are approximate.", "A shell's centre is the mean energy of the middle 80% of its filled states, over all its element's atoms, and its marks are the means around their 10% and 90% points. Its count includes its share of the bonds, so a formally empty shell has one too.", "Energies are from the Fermi level, and states are counted down to −17 eV. A shell may have gaps between its marks, so its centre is a mean and needn't be a level. Weight in a distant band can pull a mark far out, and the centre too.", "Densities of states are of both spins, and are converged to about 5%, except beside narrow peaks and in dips. Those at the Fermi level are averaged over about 0.1 eV, so beside a steep edge they take in its tail.", "The rest of the states lies in shells that aren't named, such as most elements' outer s, or in no orbital, as between the atoms. Most metals' empty p shells aren't projected on, so their neighbours' counts and shares take in part of that weight.", "The empty d shell of Ca is projected on for the shares, and not for the counts.", "The d shell of Ca is wide enough to take in part of the neighbours' states, so its weight at the Fermi level can be too high."], "structure": {"origin_choice": 2, "cell": {"a": 4.184, "b": 4.599, "c": 8.15}, "sites": [["Ca", "2a", 0.25, 0.25, 0.1513], ["Mg", "2b", 0.25, 0.75, 0.5086], ["Al", "2a", 0.25, 0.25, 0.7393]], "relaxed_in": "r²SCAN", "starting_structure": "a calculated one from the Alexandria database"}, "values": {"filled_shells": {"Al 3p": {"electrons_per_atom": 3.5, "centre_eV": -1.45, "lower_mark_eV": -3.3, "upper_mark_eV": -0.3}}, "states_at_the_fermi_level_per_eV_per_atom": 0.4, "mean_states_per_eV_per_atom_in_ranges_from_the_fermi_level": {"−1.5 to 0 eV": 0.6, "−0.3 to 0 eV": 0.49, "0 to 0.3 eV": 0.33, "0 to 1.5 eV": 0.53}, "shares_at_the_fermi_level_percent": {"Al 3p": 60, "Ca 3d": 27, "the rest": 12}, "states_at_the_fermi_level_per_eV_per_atom_of_its_element": {"Ca 3d": 0.33, "Al 3p": 0.73}}, "ground_state": {"method": "r²SCAN", "program": "our DFT code", "energy_above_hull_meV_per_atom": 70, "magnetic_order": "none"}, "notes_on_the_results": {"notes": ["Within 1.5 eV of the Fermi level the density of states, per eV and atom and averaged over about 0.1 eV, is highest (0.83) at +0.90 eV. Within 1.5 eV of the Fermi level it is lowest (0.30) at +0.40 eV.", "The remaining notes are on the crystal's structure and ground state.", "Another structure of this formula, one from Alexandria in space group Imma, lies 35 meV per atom below the crystal."]}, "run_times": {"this_property": ["Our DFT code, r²SCAN single point with density of states, 2 runs (6 atoms, 360 k-points, 1,792-point k-mesh for the density of states): 14 to 23 s each on 16 vCPUs (Intel Xeon).", "Of these, the runs added for the analysis of the shells (methods run: r²SCAN) used 6.1 vCPU-minutes.", "Of these, the runs added for the analysis of the Fermi level (methods run: r²SCAN) used 3.7 vCPU-minutes.", "A calculation may also rest on runs that weren't added for it."]}}